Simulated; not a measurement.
{"material": "Hf0.5Zr0.5O2 with Ga on 12.5% of the cation sites and compensating vacancies on 3.12% of the O sites, as a (001) film at +2% biaxial strain", "wanted": "its permittivity, stiffness and piezoelectric constants", "series": ["Hf0.5Zr0.5O2 with 2n Ga on cation sites and n anion vacancies, in a cell of 32 formula units, as a (001) film at +2% strain: the number n changes", "Hf0.5Zr0.5O2 with 4 X on cation sites and 2 anion vacancies, in a cell of 32 formula units, as a (001) film at +2% strain: the element X changes", "Hf0.5Zr0.5O2 with 4 Ga on cation sites and 2 anion vacancies, in a cell of 32 formula units, as a (001) film: the strain changes", "Fluorite oxides with 4 Ga on cation sites and 2 anion vacancies, in a cell of 32 formula units, as a (001) film at +2% strain: the host changes"], "method": "Plane-wave PAW DFT in our DFT code, at 0 K, in a neutral periodic cell of 32 formula units, Hf14Zr14Ga4O62, with a smooth cutoff centred at 570 eV (510 in HSE06). Structures were searched with the learned potential PET-MAD, and relaxed on the forces of r²SCAN+rVV10. The cations are in one fixed quasi-random arrangement. Vacancies and guest anions are on the lowest sites that a search of each stress-free phase found. The search for the tetragonal phase leans against forms in which Hf and Zr lose their eighth bond, so such a form can lie lower. The film is a bulk cell with no surfaces, whose plane is held at this strain from the same composition's stress-free polar phase (positive is tensile). It can stretch and shear out of that plane. The other phases are clamped to that plane, each in the lowest of the orientations that fit it best. One that wasn't found may last in an orientation that fits less well. Values in r²SCAN, PBEsol and LDA are each relaxed again in that functional, on its own lattice. Gaps are between the last filled and the first empty level on four k-points that include Γ, after a search for lower electronic states, and HSE06's are on the r²SCAN+rVV10 structures. Optical permittivities and Born charges are by perturbation theory, on k-points that our DFT code refines. The ions' harmonic response, the stiffness and the Berry phases are by finite differences on the k-point (¼, ¼, ¼).", "definitions": "Permittivities are relative and at fixed strain, stiffnesses are at fixed field, and piezoelectric constants are the proper ones. All are those of one domain, with no part from moving walls, hopping defects or a change of phase. Axes 1, 2 and 3 are x, y and z, which lie along or near each cell's a, b and c. In the polar phase a is the long axis, and c points along the polarisation as counted from the fluorite structure. The tetragonal phase has a cell like the fluorite's, and its fourfold axis is that of its largest shift, which is usually a. d33f is along the normal of the film, with the plane across it clamped. A mean is a third of the trace. Stiffnesses are the slopes of the stress in the strained state, and C13 is that of σ3. The effective polar frequency is that at which one vibration with all the Born charges' strength would give the ions' part of the permittivity. The shifts are means along axis 3, for a field or a strain along it, and linearity is tested only there. Coordinations are Hoppe's effective ones.", "known_errors": ["Mean errors of r²SCAN+rVV10 against measurements at room temperature, with marks that were set beforehand: monoclinic and polar fluorites' static permittivity, 17% on 4 values (mark 25%); bulk yttria-stabilised zirconia's static permittivity, 21% on 4 values (mark 20%) and 44% on 1 change with doping, which misses; doped tetragonal and cubic films' static permittivity, 41% on 6 values (mark 25%), which misses; yttria-stabilised zirconia's optical permittivity, 9% on 1 value (mark 10%).", "For HfO2 and its alloys alone, the sizes were off by these amounts: static permittivity −31 to +145% (8 values).", "For ZrO2 and its alloys alone, the sizes were off by these amounts: static permittivity −11 to +27% (6 values); optical permittivity +9% (1 value).", "Laboratories differ by up to about half on these permittivities. Stiffnesses, piezoelectric constants, strained films and uncompensated vacancies weren't checked against measurements.", "Against denser k-meshes, in one or two doped cells, the semilocal permittivities, stiffnesses and e33 moved by 0.2% at most, and the shears' e by under 2%, but the one k-point splits tetragonal HfO2's two equal principal values by up to 6%.", "In 16 polar cells VASP, along our DFT code's patterns of shifts, differed on average by 2.9% in the ions' part of ε33, 3.7% in e33 and 0.6% in C33.", "In 3 doped hafnias, the standard deviation between two or three quasi-random arrangements was 0 to 2% in the monoclinic phase's mean static permittivity, 1 to 5% in the polar one's, 18 to 39% in the tetragonal one's and 7 to 43% in e33.", "In 5 doped zirconias, the standard deviation between two or three quasi-random arrangements was 0 to 1% in the monoclinic phase's mean static permittivity, 1 to 10% in the polar one's, 2 to 7% in the tetragonal one's and 3 to 32% in e33."], "doubts": ["Some of these results are doubtful; see the notes after them."], "phases": {"polar orthorhombic (Pca2₁)": {"mean_static_permittivity": {"r²SCAN+rVV10": 26.1, "LDA": 25.6}, "static_permittivity_normal_to_the_film": {"r²SCAN+rVV10": 28.6, "LDA": 28.1}, "static_permittivity_11_22_33": {"r²SCAN+rVV10": [20.7, 29.0, 28.6], "LDA": [21.0, 27.8, 28.1]}, "mean_optical_permittivity": {"r²SCAN+rVV10": 4.71, "LDA": 5.14}, "e33_C_per_m2": {"r²SCAN+rVV10": -1.87, "LDA": -1.73}, "e31_C_per_m2": {"r²SCAN+rVV10": -2.46, "LDA": -1.59}, "e32_C_per_m2": {"r²SCAN+rVV10": -1.8, "LDA": -1.56}, "e15_C_per_m2": {"r²SCAN+rVV10": -0.29, "LDA": -0.18}, "e24_C_per_m2": {"r²SCAN+rVV10": 0.3, "LDA": 0.51}, "d33f_pm_per_V": {"r²SCAN+rVV10": -6.49, "LDA": -5.08}, "C11_C22_C33_GPa": {"r²SCAN+rVV10": [203, 329, 332], "LDA": [266, 343, 341]}, "C23_C13_C12_GPa": {"r²SCAN+rVV10": [106, 61, 58], "LDA": [118, 94, 89]}, "C44_C55_C66_GPa": {"r²SCAN+rVV10": [67, 30, 66], "LDA": [68, 47, 72]}, "gap_eV": {"r²SCAN+rVV10": 4.25, "LDA": 3.74, "HSE06": 5.39}, "lattice_constants_A": {"r²SCAN+rVV10": [5.356, 5.115, 5.005], "LDA": [5.296, 5.074, 4.951]}, "no_value": {"r²SCAN": "It relaxed to a structure nearer to the monoclinic phase. It ended 0.27 Å rms from the pure monoclinic phase, with 2 atoms over 0.7 Å from its sites, and 33% of the way to the Pbcn phase.", "PBEsol": "It distorted past our own limits for counting it as that phase, or changed its variant. It ended 0.35 Å rms from the pure polar phase, with 7 atoms over 0.7 Å from its sites, and 37% of the way to the monoclinic phase."}, "what_explains_them_in_r²SCAN+rVV10": {"angles_deg": [89.2, 88.7, 90.0], "volume_per_cation_site_A3": 34.27, "density_g_per_cm3": 7.642, "by_element": {"Ga": {"coordination": 5.0, "bond_A": 1.964, "bader_charge_e": 1.99, "mean_born_charge_e": 3.42, "shift_against_O_pm_per_MV_per_cm": 0.93, "shift_against_O_pm_per_percent_of_strain": -0.78}, "Hf": {"coordination": 6.1, "bond_A": 2.119, "bader_charge_e": 2.72, "mean_born_charge_e": 5.15, "shift_against_O_pm_per_MV_per_cm": 1.07, "shift_against_O_pm_per_percent_of_strain": -1.09}, "Zr": {"coordination": 6.2, "bond_A": 2.136, "bader_charge_e": 2.69, "mean_born_charge_e": 5.24, "shift_against_O_pm_per_MV_per_cm": 1.15, "shift_against_O_pm_per_percent_of_strain": -1.48}, "O": {"coordination": 3.1, "bond_A": 2.106, "bader_charge_e": -1.35, "mean_born_charge_e": -2.57}}, "mean_stress_in_the_plane_GPa": 6.8, "anions'_mean_polar_shift_A": 0.173, "vacancies'_and_guest_anions'_sites": [{"what": "anion vacancy", "bonded_sites": ["Ga", "Hf", "Zr"], "nearest_dopant_A": 2.2, "nearest_vacancy_A": 2.8}, {"what": "anion vacancy", "bonded_sites": ["Ga", "Zr", "Zr"], "nearest_dopant_A": 2.2, "nearest_vacancy_A": 2.8}], "effective_polar_frequency_per_cm": 271, "ions'_part_of_the_permittivity_33": {"linear": 23.9, "between fields of ±1 MV/cm": 24.1}, "with_the_ions_clamped": {"e33_C_per_m2": 0.38, "C33_GPa": 412}, "ions'_part_of_e33_C_per_m2": {"linear": -2.25, "between strains of ±0.5%": -2.28}}}, "tetragonal (P4₂/nmc)": {"orientation": "It has its fourfold axis in the film's plane.", "mean_static_permittivity": {"r²SCAN+rVV10": 27.0, "r²SCAN": 27.1, "PBEsol": 28.4, "LDA": 26.6}, "static_permittivity_normal_to_the_film": {"r²SCAN+rVV10": 28.7, "r²SCAN": 28.5, "PBEsol": 29.5, "LDA": 28.5}, "static_permittivity's_principal_values": {"r²SCAN+rVV10": [19.1, 27.9, 33.9], "r²SCAN": [19.0, 27.9, 34.3], "PBEsol": [20.1, 28.7, 36.5], "LDA": [20.2, 28.1, 31.5]}, "mean_optical_permittivity": {"r²SCAN+rVV10": 4.67, "r²SCAN": 4.63, "PBEsol": 5.06, "LDA": 5.11}, "gap_eV": {"r²SCAN+rVV10": 4.24, "r²SCAN": 4.35, "PBEsol": 3.76, "LDA": 3.69, "HSE06": 5.41}, "lattice_constants_A": {"r²SCAN+rVV10": [5.356, 5.115, 5.009], "r²SCAN": [5.377, 5.127, 5.029], "PBEsol": [5.349, 5.114, 5.01], "LDA": [5.296, 5.074, 4.957]}, "share_of_Hf_and_Zr_with_eight_bonds_of_those_that_vacancies_allow": {"r²SCAN+rVV10": 0.33, "r²SCAN": 0.33, "PBEsol": 0.33, "LDA": 0.43}, "what_explains_them_in_r²SCAN+rVV10": {"angles_deg": [89.6, 89.8, 90.0], "volume_per_cation_site_A3": 34.31, "density_g_per_cm3": 7.633, "by_element": {"Ga": {"coordination": 4.0, "bond_A": 1.877, "bader_charge_e": 1.97, "mean_born_charge_e": 3.22, "shift_against_O_pm_per_MV_per_cm": 0.75}, "Hf": {"coordination": 6.1, "bond_A": 2.12, "bader_charge_e": 2.73, "mean_born_charge_e": 5.14, "shift_against_O_pm_per_MV_per_cm": 1.07}, "Zr": {"coordination": 6.2, "bond_A": 2.142, "bader_charge_e": 2.69, "mean_born_charge_e": 5.21, "shift_against_O_pm_per_MV_per_cm": 1.11}, "O": {"coordination": 3.0, "bond_A": 2.096, "bader_charge_e": -1.35, "mean_born_charge_e": -2.55}}, "mean_stress_in_the_plane_GPa": 6.3, "anions'_mean_tetragonal_shift_along_a_b_c_A": [0.36, 0.01, 0.02], "vacancies'_and_guest_anions'_sites": [{"what": "anion vacancy", "bonded_sites": ["Ga", "Ga", "Hf", "Zr"], "nearest_dopant_A": 2.1, "nearest_vacancy_A": 3.3}, {"what": "anion vacancy", "bonded_sites": ["Ga", "Hf", "Hf", "Zr"], "nearest_dopant_A": 2.1, "nearest_vacancy_A": 3.3}], "effective_polar_frequency_per_cm": 262, "ions'_part_of_the_permittivity_33": {"linear": 24.0, "between fields of ±1 MV/cm": 24.1}}}, "monoclinic (P2₁/c)": {"orientation": "It has its long axis (when stress-free) in the film's plane and its twofold axis in the film's plane.", "mean_static_permittivity": {"r²SCAN+rVV10": 18.0, "r²SCAN": 18.5, "PBEsol": 18.9, "LDA": 17.9}, "static_permittivity_normal_to_the_film": {"r²SCAN+rVV10": 19.9, "r²SCAN": 20.3, "PBEsol": 20.9, "LDA": 19.9}, "static_permittivity's_principal_values": {"r²SCAN+rVV10": [16.0, 18.0, 20.0], "r²SCAN": [16.5, 18.5, 20.4], "PBEsol": [16.8, 18.9, 20.9], "LDA": [15.9, 17.9, 19.9]}, "mean_optical_permittivity": {"r²SCAN+rVV10": 4.59, "r²SCAN": 4.56, "PBEsol": 4.98, "LDA": 4.98}, "gap_eV": {"r²SCAN+rVV10": 4.18, "r²SCAN": 4.22, "PBEsol": 3.72, "LDA": 3.7, "HSE06": 5.33}, "lattice_constants_A": {"r²SCAN+rVV10": [5.356, 5.115, 5.096], "r²SCAN": [5.377, 5.127, 5.109], "PBEsol": [5.349, 5.114, 5.096], "LDA": [5.296, 5.074, 5.055]}, "what_explains_them_in_r²SCAN+rVV10": {"angles_deg": [89.3, 99.2, 90.0], "volume_per_cation_site_A3": 34.45, "density_g_per_cm3": 7.601, "by_element": {"Ga": {"coordination": 4.9, "bond_A": 1.954, "bader_charge_e": 2.01, "mean_born_charge_e": 3.49, "shift_against_O_pm_per_MV_per_cm": 0.71}, "Hf": {"coordination": 6.5, "bond_A": 2.12, "bader_charge_e": 2.72, "mean_born_charge_e": 5.11, "shift_against_O_pm_per_MV_per_cm": 0.61}, "Zr": {"coordination": 6.3, "bond_A": 2.125, "bader_charge_e": 2.67, "mean_born_charge_e": 5.15, "shift_against_O_pm_per_MV_per_cm": 0.62}, "O": {"coordination": 3.3, "bond_A": 2.102, "bader_charge_e": -1.35, "mean_born_charge_e": -2.54}}, "mean_stress_in_the_plane_GPa": 1.1, "vacancies'_and_guest_anions'_sites": [{"what": "anion vacancy", "bonded_sites": ["Ga", "Hf", "Zr"], "nearest_dopant_A": 2.1, "nearest_vacancy_A": 5.6}, {"what": "anion vacancy", "bonded_sites": ["Ga", "Zr", "Zr"], "nearest_dopant_A": 2.0, "nearest_vacancy_A": 5.6}], "effective_polar_frequency_per_cm": 341, "ions'_part_of_the_permittivity_33": {"linear": 15.3, "between fields of ±1 MV/cm": 15.3}}}}, "changes": {"from": "Hf0.5Zr0.5O2 with Ga on 12.5% of the cation sites and compensating vacancies on 3.12% of the O sites, as a (001) film at 0% biaxial strain", "the polar phase's static permittivity normal to the film": {"r²SCAN+rVV10": 1.6, "LDA": -2.1, "methods_agree_on_the_sign": "no", "note": "In at least one method the other case's polar cell is far from its pure phase."}, "the polar phase's e33, in C/m²": {"r²SCAN+rVV10": -0.59, "LDA": -0.24, "methods_agree_on_the_sign": "yes", "note": "In at least one method the other case's polar cell is far from its pure phase."}, "the polar phase's d33 with its plane clamped, in pm/V": {"r²SCAN+rVV10": -3.1, "LDA": -1.1, "methods_agree_on_the_sign": "yes", "note": "In at least one method the other case's polar cell is far from its pure phase."}, "the tetragonal phase's static permittivity normal to the film, with its fourfold axis in the film's plane": {"r²SCAN+rVV10": 0.8, "r²SCAN": 0.2, "PBEsol": 0.0, "LDA": -2.0, "methods_agree_on_the_sign": "no", "note": "In at least one method the other case's tetragonal cell is far from its pure phase."}}, "r²SCAN+rVV10_structure_of_the_polar_phase": {"cell_A": [[10.713, 0.0, 0.0], [0.0, 10.23, 0.0], [0.219, 0.132, 10.006]], "fractional_positions": {"Ga": "0.0029 0.0032 0.9898; 0.7873 0.4974 0.7430; 0.4694 0.5055 0.4877; 0.4938 0.2933 0.2798", "Hf": "0.9833 0.9918 0.5037; 0.0244 0.7659 0.2518; 0.9908 0.5026 0.4975; 0.0102 0.2542 0.7574; 0.7375 0.7492 0.4977; 0.7439 0.2725 0.5304; 0.5078 0.7316 0.7273; 0.5230 0.7556 0.2459; 0.4753 0.4844 0.0103; 0.5085 0.2663 0.7476; 0.2830 0.9987 0.2422; 0.2367 0.7533 0.0003; 0.2370 0.7665 0.5026; 0.2297 0.2539 0.0053", "Zr": "0.0126 0.7609 0.7592; 0.9831 0.4929 0.0043; 0.0097 0.2518 0.2551; 0.7583 0.9834 0.7603; 0.7731 0.9696 0.2363; 0.7273 0.7241 0.9735; 0.7607 0.4875 0.2596; 0.7312 0.2662 0.0053; 0.4932 0.9817 0.9727; 0.4931 0.9984 0.4993; 0.2625 0.9958 0.7515; 0.2632 0.4947 0.7493; 0.2560 0.4939 0.2547; 0.2315 0.2535 0.4989", "O": "0.8513 0.8492 0.8737; 0.8894 0.8605 0.6272; 0.8719 0.8450 0.3749; 0.9221 0.9012 0.1249; 0.9237 0.5982 0.8320; 0.8224 0.5897 0.5732; 0.9353 0.5917 0.3217; 0.8149 0.5849 0.0806; 0.8527 0.3643 0.8742; 0.9054 0.3625 0.6245; 0.8552 0.3554 0.3803; 0.8871 0.3528 0.1275; 0.9158 0.1011 0.8585; 0.8234 0.1035 0.6021; 0.9159 0.0957 0.3408; 0.7266 0.1376 0.1587; 0.5989 0.8569 0.8582; 0.6418 0.8836 0.6169; 0.6211 0.8985 0.3649; 0.6588 0.8730 0.1060; 0.6723 0.6240 0.8118; 0.5703 0.6441 0.5589; 0.6855 0.6589 0.3214; 0.5654 0.6434 0.0767; 0.5831 0.3521 0.9093; 0.6690 0.3723 0.6764; 0.6048 0.3823 0.4046; 0.6254 0.3824 0.1480; 0.6580 0.1080 0.8908; 0.5828 0.1556 0.5819; 0.3553 0.8639 0.8770; 0.3907 0.8621 0.6235; 0.3693 0.8697 0.3732; 0.4113 0.8638 0.1219; 0.4240 0.5909 0.8371; 0.3262 0.6098 0.5847; 0.4303 0.5969 0.3218; 0.3131 0.5902 0.0796; 0.3485 0.3559 0.8771; 0.4075 0.3801 0.6281; 0.3528 0.3721 0.3860; 0.3822 0.3527 0.1379; 0.4292 0.0932 0.8128; 0.3259 0.0985 0.5728; 0.4567 0.1168 0.3226; 0.3365 0.0972 0.0672; 0.1071 0.8940 0.8887; 0.1402 0.8904 0.6330; 0.1138 0.8965 0.3837; 0.1705 0.8749 0.1431; 0.1763 0.6570 0.8303; 0.0728 0.6571 0.5827; 0.1784 0.6572 0.3370; 0.0653 0.6594 0.0778; 0.1021 0.3861 0.8775; 0.1478 0.3872 0.6268; 0.1050 0.3849 0.3774; 0.1344 0.3884 0.1272; 0.1753 0.1544 0.8311; 0.0703 0.1485 0.5846; 0.1852 0.1547 0.3221; 0.0685 0.1455 0.0824"}}, "notes_on_the_results": {"doubts": ["In every method the polar cell lies 25 to 28% of the way from the pure phase to the tetragonal phase, so its piezoelectric constants can be far from an undistorted one's.", "In every method the tetragonal cell has distorted with the cell's own period, and only 33 to 43% of the Hf and Zr that could have eight bonds keep them. That can halve its permittivity."]}, "run_times": ["one phase's search with PET-MAD, and its r²SCAN+rVV10 relaxations in our DFT code, 3 runs (94 atoms): 1,280 to 2,510 s each on 4 vCPUs (AMD EPYC).", "one phase's search with PET-MAD, and its r²SCAN+rVV10 relaxations in our DFT code, 3 runs (94 atoms): 2,542 to 5,238 s each on 8 vCPUs (AMD EPYC, Intel Xeon).", "one phase's r²SCAN+rVV10 relaxations in our DFT code as a clamped film, with starts and steps from PET-MAD, 3 runs (94 atoms): 184 to 1,042 s each on 8 vCPUs (AMD EPYC, Intel Xeon).", "r²SCAN+rVV10 relaxations and responses to fields and strains, for 3 phases, in our DFT code (94 atoms): 5,713 s on 16 vCPUs (Intel Xeon).", "the phases relaxed again in r²SCAN, in our DFT code, with steps from PET-MAD (94 atoms): 364 s on 8 vCPUs (Intel Xeon).", "r²SCAN relaxations and responses to fields and strains, for 2 phases, in our DFT code (94 atoms): 3,304 s on 16 vCPUs (Intel Xeon).", "the phases relaxed again in PBEsol, in our DFT code, with steps from PET-MAD (94 atoms): 366 s on 8 vCPUs (Intel Xeon).", "PBEsol relaxations and responses to fields and strains, for 2 phases, in our DFT code (94 atoms): 1,143 s on 16 vCPUs (Intel Xeon).", "the phases relaxed again in LDA, in our DFT code, with steps from PET-MAD (94 atoms): 196 s on 8 vCPUs (Intel Xeon).", "LDA relaxations and responses to fields and strains, for 3 phases, in our DFT code (94 atoms): 990 s on 16 vCPUs (AMD EPYC).", "HSE06 single points in our DFT code, with a search for lower electronic states (94 atoms): 29 s on one H100."]}